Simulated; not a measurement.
{"formula": "V5Ga3", "space_group": "I4/mcm", "property": "relaxed structure and formation energy", "method": {"name": "r²SCAN", "program": "dft", "known_error": "On magnetic metals in our tests, it missed measured formation enthalpies by 0.08 eV per atom and volumes by 2% on average. Its competing phases and elements may have used any of our builds. Put on one zero, their energies agreed within 0.13 meV per atom in nine of ten, but about one magnetic run in fifty ended in another state."}, "notes": ["A learned potential took the relaxation's first steps, and DFT finished it. No distortion of lower symmetry was looked for, except any that an order of spins or orbitals brings, so the crystal may be unstable against one.", "The hull is built from a list of measured and predicted phases of these elements, in the same method. Most of those were relaxed by a learned potential and then loosely by DFT, which in a few left the potential's cell as it was.", "In our tests the cohesive energies of 22 transition metals missed by 0.4 eV per atom on average, and a compound carries its elements' errors in proportion.", "A label such as V1 counts that element's sites, in the structure's order.", "The formation energy is relative to bcc V and α-Ga.", "r²SCAN can give a metal moments that are too large, or that the real one lacks, and can choose the wrong order."], "caution": "Some of these results are doubtful; see the notes after them.", "values": {"formation_energy_eV_per_atom": -0.281, "energy_above_hull_meV_per_atom": 9, "cohesive_energy_eV_per_atom": 4.27, "band_gap_eV": 0.0, "states_at_fermi_level_per_eV_per_atom": 0.22, "unenhanced_sommerfeld_coefficient_mJ_per_K2_per_mol_of_atoms": 0.52, "density_g_per_cm3": 6.82, "volume_Å3_per_atom": 14.11, "magnetic_order": "antiferromagnetic", "kind_of_order_is_decided_in_this_method": true, "net_moment_μB_per_formula_unit": 0.0, "dimensions_of_bonding": 3, "is_polar": false, "nearest_neighbours_Å": {"Ga–Ga": 2.38, "V–V": 2.38, "V–Ga": 2.57}, "neighbours": {"V1": "10 V (2 at 2.38 and 8 at 3.00 Å) and 4 Ga at 2.59 Å", "V2": "6 Ga at 2.57 to 2.75 Å and 9 V at 2.73 to 3.29 Å", "Ga1": "2 Ga at 2.38 Å and 8 V at 2.62 Å", "Ga2": "10 V at 2.57 to 2.75 Å"}, "lowest_mixture_of_other_formulas": [{"formula": "V3Ga", "space_group": "Fm-3m", "share_of_atoms": 0.5, "formation_energy_eV_per_atom": -0.278, "structure_is_from": "our own calculations"}, {"formula": "VGa", "space_group": "P4/mmm", "share_of_atoms": 0.5, "formation_energy_eV_per_atom": -0.301, "structure_is_by_analogy": true}], "energy_above_that_mixture_meV_per_atom": 9}, "structure": {"cell": {"a": 9.737, "c": 4.762}, "sites": [["V", "4b", 0, 0.5, 0.25], ["V", "16k", 0.0747, 0.2272, 0], ["Ga", "4a", 0, 0, 0.25], ["Ga", "8h", 0.1669, 0.6669, 0]], "relaxed_in": "r²SCAN", "before_relaxation": {"source": "a calculated one from the Alexandria database", "space_group": "C2/m", "cell": {"a": 4.766, "b": 13.725, "c": 7.256, "beta": 109.03}, "sites": [["V", "4i", 0.2461, 0, 0.4926], ["V", "8j", 0.0968, 0.1727, 0.6974], ["V", "8j", 0.1915, 0.4014, 0.8455], ["Ga", "4g", 0, 0.2542, 0], ["Ga", "4h", 0, 0.3326, 0.5], ["Ga", "4i", 0.1881, 0, 0.8351]]}}, "notes_on_the_results": {"notes": ["The states at the Fermi level are averaged over about 0.1 eV. Its bands overlap so little that this average may be what gives it most of them, so they and the Sommerfeld coefficient are only rough.", "The crystal's relaxation began in space group C2/m with 16 atoms in the primitive cell, and ended within 0.03 Å of the higher symmetry of space group I4/mcm.", "Another structure of this formula, one built by analogy with a form of Ta₅Ga₃, in space group I4/mcm too but with its atoms arranged differently, lies 48 meV per atom above the crystal.", "The relaxed crystal is itself among the listed phases, one from Alexandria.", "It has no gap, as the valence and conduction bands overlap, by at least 0.11 eV."]}, "run_times": {"relaxation_and_ground_state": ["The learned potential PET-OMat, first guess at the structure, which DFT may not use (16 atoms): 8 s on 4 vCPUs (AMD EPYC).", "r²SCAN single point, 2 runs (16 atoms, spin-polarised): 76 s (192 k-points, light settings) and 2.0 min (48 k-points) on 16 vCPUs (AMD EPYC).", "r²SCAN relaxation, 8 runs: from 31 s (16 atoms, 192 k-points, 9 steps) to 2.4 min (16 atoms, 192 k-points, spin-polarised, 14 steps) on 16 vCPUs (AMD EPYC), summing to 12 min.", "r²SCAN single point (16 atoms, 192 k-points, light settings): 17 s on 4 vCPUs (AMD EPYC).", "r²SCAN single point, 59 runs (spin-polarised): from 11 s to 1.9 min (both of those: 16 atoms, 192 k-points, light settings) on 16 vCPUs (AMD EPYC), summing to 34 min.", "r²SCAN single point with band energies, 2 runs (16 atoms, 375 k-points, spin-polarised): 1.9 min (bands at 37 k-points) and 3.1 min (bands at 499 k-points) on 16 vCPUs (AMD EPYC).", "Together these used 15 vCPU-hours."]}}